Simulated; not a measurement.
{"subject": "A step of wet etching: the Si–Si bond of Si(SiH₃)(OH)₂–SiH₃, attacked in water by HO₂⁻, as an oxidant, with 2 further water molecules", "context": "The cluster is a free molecule that stands for one site of silicon, with no lattice to hold it. The etchant is met in the SC-1 clean. Clusters and etchants are crossed systematically, so this needn't be a workable etch, and one step's rate isn't a film's etch rate.", "cluster_smiles": "O[Si:1](O)([SiH3])[SiH3:2]", "etchant_smiles": "[O-:3][OH:4]", "numbered_atoms": "1 is the centre, 2 leaves it, and 3 or an atom like it attacks, and parts from 4. Protons on N, O, S and halogens are free to move, so the names are of the starting forms.", "total_charge": -1, "method": {"search": "A learned potential (OrbMol-v2), with a correction for the solvent that we fitted to DFT, searched at random for the complexes, intermediates and saddles, with protons passing directly or by way of the other molecules. It kept only paths on which the named etchant breaks the named bond, though a water may bind the centre too, and which leave the cluster's other bonds whole. So an attack by another of the molecules, on another bond or on a capping group may be faster. Most of that search ran on a quicker network that we taught to copy the potential, which then refined the lowest. All structures are closed shells, so no path by way of radicals, or of the solid's own electrons and holes, was searched.", "structures_and_vibrations": "B3LYP-D4 in PySCF, in a C-PCM continuum of water with SMD's radii (but at least 2 Å for metals), then converged the lowest candidates, followed each saddle downhill to both its ends by relaxations in short steps, and gave the vibrations, by differences of its forces. Its basis is def2-SVP on H to F, and def2-TZVP on heavier atoms without the main groups' f functions, with diffuse functions on N, chalcogens and halogens. Every structure, vibration and energy here is from DFT or beyond. ", "energies": "Final energies are single points by PySCF, in the def2-TZVPD basis with density fitting, in SMD's continuum of water at 25 °C, with SMD18's radii for Br and I and at least 2 Å for each metal. Elements past Kr have def2's scalar-relativistic core potentials, and there is no other relativity, no spin–orbit coupling and no counterpoise correction. The second continuum is C-PCM, with 1.2 times the van der Waals radii (1.32 Å for H, and at least 2.4 Å for metals) and no surface tensions. The values in a vacuum are on the same structures. There most ions with two or more negative charges don't bind their last electrons, which only the basis holds in. CCSD(T) is a composite estimate of its basis limit in a vacuum, with ωB97M-V's solvation energy added: Hartree–Fock in quadruple zeta, MP2's correlation extrapolated from triple and quadruple zeta (both by PySCF), and Psi4's DLPNO-CCSD(T) less its local MP2 in triple zeta, with its normal cut-offs, but for a tight one on pairs and looser ones on triples. The bases are jun-cc-pV(n+d)Z for H, B to F and Al to Cl, cc-pwCVnZ for the d block, and aug-cc-pwCVnZ less its highest diffuse shell for the heavier p block, with core potentials from Cu on. The d block's outer cores and the heavier p block's d shells are correlated, and other cores are frozen. On 14 small reactions of ours, the local approximation was 0.014 eV (0.6% of their mean size) from canonical CCSD(T) on average, and at most 0.04 eV (3%), and bound every complex a little too weakly.", "charges_and_bond_orders": "Charges, Wiberg's bond orders (both in intrinsic atomic orbitals) and frontier levels are ωB97M-V's in SMD. Atoms are numbered by their lines in that point's own structure, and angles are in degrees.", "free_energies": "A free energy adds to each method's energy the zero-point and thermal terms of a rigid rotor and harmonic oscillator, with Grimme's free-rotor entropy for soft modes, at 1 mol/L. Each state is the lowest arrangement that was found for it, with no symmetry number or entropy of conformers, so values are for one bond. Changes of conformer and of hydrogen bonds, the moves of protons away from an intermediate's centre or within the reactants' and products' complexes, and a metal's uptake of water are all taken to be fast.", "barriers_and_rates": "The barrier is the largest rise in free energy along the path, from the separate reactants, their complex, or any intermediate that is reached before that rise's top. B3LYP-D4, with estimated thermal terms, judges which minima off the path are so reached. But where such a minimum seemed deep enough to raise the barrier, and its way in lay within about 30 kJ/mol of that top, ωB97M-V at 25 °C settles it for all methods. Every method's barrier is along the path that is lowest by ωB97M-V, which needn't be its own lowest. Rates are Eyring's, with no tunnelling or recrossing. The continuum is that of pure water at 25 °C at every temperature, which is a rough stand-in for a hot or concentrated bath, and its own entropy is counted in the energy. Bringing molecules together costs a gas's entropy here, so a barrier from the separate reactants probably grows too fast with temperature, by roughly 15 kJ/mol in 100 K, and these rates give no reliable activation energy."}, "known_errors": "These calculations missed their check against measurements, in every method. On 31 measured rates of molecules in water, ωB97M-V's barriers are 13 kJ/mol (17%) off on average, which is over a hundredfold in rate. It orders 49 of 53 clearly different pairs of molecules' rates rightly, but its differences are about as far off as the measured ones are large. Against 19 etch rates of Si, Ge and their compounds, each taken as one site's barrier, it's 27 kJ/mol (30%) off, and orders only 16 of 21 clear pairs rightly, so it doesn't predict selectivities. Its 22 activation energies are 30 kJ/mol (51%) too low on average. No molecule tested an oxidation, fluoride's attack on Si, or any bond of Si or Ge but Si–O, and nothing tested HfO₂, ZrO₂, a low-k film or any III–V compound but AlN. For Si–Si and Si–H bonds, ωB97M-V's barriers are 4 kJ/mol (5%) off on average against five etch rates of silicon, in baths with no oxidant. In our oxidations by peroxides, ωB97M-V is on average 14 kJ/mol (about 12% of the barrier) above CCSD(T) at 100 highest saddles whose O–O is over 1.7 Å, by up to 49, but on average level with it at 292 shorter ones. So a barrier with a long O–O is probably too high, and its choice between two mechanisms with unlike O–O lengths is unreliable. The products' complex is the lowest oxidised form that was found, which may lie further steps beyond the last saddle. In our own tests, three new searches in place of the one, with an earlier and less thorough way of following them up, moved 102 barriers by 4 kJ/mol (6%) on average, 13 of them by over 10, and by at most 26. Converging and vibrating the structures again in a triple-zeta basis on every atom moved 21 smaller cases' barriers by 1.2 kJ/mol (1.4%) on average, and by at most 4. The forces leave out the grid's response. Adding it, on a finer grid, moved 34 structures' free energies by 0.3 kJ/mol on average (0.4% of a typical barrier), and by at most 3.", "separate_reactants": {"about": "The zero of every level is the cluster alone at 1 mol/L, and the etchant together with its waters at 1 mol/L, each in the continuum.", "cluster": {"centre": "Si2", "centre's_charge": 1.08, "centre's_neighbours": [{"atoms": "Si2–Si5", "group": "SiH₃, which leaves", "length_ang": 2.353, "bond_order": 0.93, "charge": 0.33}, {"atoms": "Si2–O1", "group": "OH", "length_ang": 1.664, "bond_order": 0.75, "charge": -0.91, "hydrogen_bonds_accepted": 0, "angle_from_the_leaving_atom": 111}, {"atoms": "Si2–O3", "group": "OH", "length_ang": 1.664, "bond_order": 0.75, "charge": -0.91, "hydrogen_bonds_accepted": 0, "angle_from_the_leaving_atom": 104}, {"atoms": "Si2–Si4", "group": "SiH₃", "length_ang": 2.353, "bond_order": 0.93, "charge": 0.33, "angle_from_the_leaving_atom": 115}], "highest_filled_eV": -9.265, "lowest_empty_eV": 0.773}, "etchant_with_its_waters": {"molecules": "HO₂⁻ + 2 H₂O", "highest_filled_eV": -8.698}}, "mechanism": "oxidation in several steps", "lowest_path_found": [{"point": "the reactants' complex", "molecules": "Si₃H₇O₂⁻ + H₂O₂ + 2 H₂O", "free_energy_at_25_C_kJ_per_mol": {"ωB97M-V": -3.5, "PBE0-D3(BJ)": -8.7, "r²SCAN-D4": -14.2, "LC-ωPBE-D3(BJ)": 1.5, "CCSD(T)": -3.7, "ωB97M-V in C-PCM": -14.2}, "energy_without_thermal_terms_by_ωB97M-V_kJ_per_mol": -75.8, "centre": "Si2", "centre's_charge": 1.1, "centre's_neighbours": [{"atoms": "Si2–Si5", "group": "SiH₃, which leaves", "length_ang": 2.373, "bond_order": 0.88, "charge": 0.25}, {"atoms": "Si2–O1", "group": "OH", "length_ang": 1.681, "bond_order": 0.7, "charge": -0.94, "hydrogen_bonds_accepted": 0, "angle_from_the_leaving_atom": 107}, {"atoms": "Si2–O3", "group": "O", "length_ang": 1.608, "bond_order": 0.94, "charge": -1.07, "hydrogen_bonds_accepted": 2, "angle_from_the_leaving_atom": 111}, {"atoms": "Si2–Si4", "group": "SiH₃", "length_ang": 2.365, "bond_order": 0.9, "charge": 0.29, "angle_from_the_leaving_atom": 109}]}, {"point": "saddle 1", "what": "Between the two ends of its descents, Si2–O6 forms.", "unstable_mode_per_cm": "55i", "that_mode_mostly_changes": ["Si2–O6"], "free_energy_at_25_C_kJ_per_mol": {"ωB97M-V": 14.4, "PBE0-D3(BJ)": 20.6, "r²SCAN-D4": 12.3, "LC-ωPBE-D3(BJ)": 22.3, "CCSD(T)": 18.1, "ωB97M-V in C-PCM": 8.7}, "energy_without_thermal_terms_by_ωB97M-V_kJ_per_mol": -52.6, "centre": "Si2", "centre's_charge": 1.11, "centre's_neighbours": [{"atoms": "Si2–Si5", "group": "SiH₃, which leaves", "length_ang": 2.353, "bond_order": 0.9, "charge": 0.29}, {"atoms": "Si2–O1", "group": "OH", "length_ang": 1.708, "bond_order": 0.64, "charge": -0.94, "hydrogen_bonds_accepted": 0, "angle_from_the_leaving_atom": 103}, {"atoms": "Si2–O3", "group": "OH", "length_ang": 1.669, "bond_order": 0.74, "charge": -0.92, "hydrogen_bonds_accepted": 0, "angle_from_the_leaving_atom": 118}, {"atoms": "Si2–Si4", "group": "SiH₃", "length_ang": 2.347, "bond_order": 0.91, "charge": 0.3, "angle_from_the_leaving_atom": 116}, {"atoms": "Si2–O6", "group": "O(O)", "length_ang": 2.376, "bond_order": 0.2, "charge": -0.54, "hydrogen_bonds_accepted": 2, "angle_from_the_leaving_atom": 77}]}, {"point": "intermediate 1", "what": "an adduct", "molecules": "Si₃H₉O₄⁻ + 2 H₂O", "free_energy_at_25_C_kJ_per_mol": {"ωB97M-V": -0.9, "PBE0-D3(BJ)": 5.7, "r²SCAN-D4": -4.5, "LC-ωPBE-D3(BJ)": 9.7, "CCSD(T)": 1.6, "ωB97M-V in C-PCM": -11.1}, "energy_without_thermal_terms_by_ωB97M-V_kJ_per_mol": -73.7, "centre": "Si2", "centre's_charge": 1.12, "centre's_neighbours": [{"atoms": "Si2–Si5", "group": "SiH₃, which leaves", "length_ang": 2.364, "bond_order": 0.89, "charge": 0.28}, {"atoms": "Si2–O1", "group": "OH", "length_ang": 1.779, "bond_order": 0.54, "charge": -0.96, "hydrogen_bonds_accepted": 0, "angle_from_the_leaving_atom": 95}, {"atoms": "Si2–O3", "group": "OH", "length_ang": 1.713, "bond_order": 0.66, "charge": -0.87, "hydrogen_bonds_accepted": 1, "angle_from_the_leaving_atom": 116}, {"atoms": "Si2–Si4", "group": "SiH₃", "length_ang": 2.376, "bond_order": 0.87, "charge": 0.27, "angle_from_the_leaving_atom": 122}, {"atoms": "Si2–O6", "group": "O(O)", "length_ang": 1.851, "bond_order": 0.47, "charge": -0.54, "hydrogen_bonds_accepted": 1, "angle_from_the_leaving_atom": 93}]}, {"point": "saddle 2", "what": "Between the two ends of its descents, Si5–O6 forms, Si2–Si5 breaks, O6–O7 breaks and H10 moves from O1 to O7.", "unstable_mode_per_cm": "262i", "that_mode_mostly_changes": ["O6–O7", "Si5–O6"], "free_energy_at_25_C_kJ_per_mol": {"ωB97M-V": 12.1, "PBE0-D3(BJ)": 7.7, "r²SCAN-D4": -16.4, "LC-ωPBE-D3(BJ)": 36.7, "CCSD(T)": 8.0, "ωB97M-V in C-PCM": -1.1}, "energy_without_thermal_terms_by_ωB97M-V_kJ_per_mol": -56.1, "centre": "Si2", "centre's_charge": 1.27, "centre's_neighbours": [{"atoms": "Si2–Si5", "group": "SiH₃, which leaves", "length_ang": 2.5, "bond_order": 0.64, "charge": 0.2}, {"atoms": "Si2–O1", "group": "OH", "length_ang": 1.721, "bond_order": 0.62, "charge": -0.96, "hydrogen_bonds_accepted": 0, "angle_from_the_leaving_atom": 167}, {"atoms": "Si2–O3", "group": "OH", "length_ang": 1.709, "bond_order": 0.64, "charge": -0.89, "hydrogen_bonds_accepted": 1, "angle_from_the_leaving_atom": 91}, {"atoms": "Si2–Si4", "group": "SiH₃", "length_ang": 2.377, "bond_order": 0.84, "charge": 0.24, "angle_from_the_leaving_atom": 92}, {"atoms": "Si2–O6", "group": "O(O)", "length_ang": 1.726, "bond_order": 0.64, "charge": -0.58, "hydrogen_bonds_accepted": 0, "angle_from_the_leaving_atom": 72}], "other_changing_bonds": [{"atoms": "Si5–O6", "length_ang": 2.56, "bond_order": 0.14}, {"atoms": "O6–O7", "length_ang": 1.579, "bond_order": 0.85}]}, {"point": "the products' complex", "molecules": "Si₃H₇O₃⁻ + 3 H₂O", "free_energy_at_25_C_kJ_per_mol": {"ωB97M-V": -553.5, "PBE0-D3(BJ)": -531.2, "r²SCAN-D4": -548.3, "LC-ωPBE-D3(BJ)": -538.9, "CCSD(T)": -562.6, "ωB97M-V in C-PCM": -564.0}, "energy_without_thermal_terms_by_ωB97M-V_kJ_per_mol": -621.4, "centre": "Si2", "centre's_charge": 1.54, "centre's_neighbours": [{"atoms": "Si2–Si5", "group": "SiH₃(O), which leaves", "length_ang": 3.139, "bond_order": 0, "charge": 1.03}, {"atoms": "Si2–O1", "group": "O", "length_ang": 1.592, "bond_order": 0.95, "charge": -1.08, "hydrogen_bonds_accepted": 2}, {"atoms": "Si2–O3", "group": "O(Si)", "length_ang": 1.662, "bond_order": 0.67, "charge": -1.02, "hydrogen_bonds_accepted": 0}, {"atoms": "Si2–Si4", "group": "SiH₃", "length_ang": 2.352, "bond_order": 0.85, "charge": 0.22}, {"atoms": "Si2–O6", "group": "OH", "length_ang": 1.661, "bond_order": 0.72, "charge": -0.95, "hydrogen_bonds_accepted": 0}]}], "barrier": {"at_25_C_kJ_per_mol": {"ωB97M-V": 17.9, "PBE0-D3(BJ)": 29.2, "r²SCAN-D4": 26.5, "LC-ωPBE-D3(BJ)": 36.7, "CCSD(T)": 21.8, "ωB97M-V in C-PCM": 22.9}, "range_over_the_methods_kJ_per_mol": 18.8, "that_range_as_percent_of_ωB97M-V's_barrier": 105, "by_ωB97M-V_it_runs": "from the reactants' complex to saddle 1", "its_parts_by_ωB97M-V_kJ_per_mol": {"energy_in_a_vacuum": 38.4, "the_continuum": -15.2, "zero_point_energy": -4.1, "thermal_enthalpy": 1.3, "minus_T_times_entropy": -2.5}, "the_same_rise_by_the_structures'_B3LYP-D4_kJ_per_mol": 33.8}, "rates": [{"celsius": 25, "barrier_by_ωB97M-V_kJ_per_mol": 17.9, "log10_of_the_rate_per_second_with_1_mol_per_L_of_etchant": {"ωB97M-V": 9.7, "PBE0-D3(BJ)": 7.7, "r²SCAN-D4": 8.2, "LC-ωPBE-D3(BJ)": 6.4, "CCSD(T)": 9.0, "ωB97M-V in C-PCM": 8.8}, "log10_of_the_dilute_rate_constant_from_the_separate_reactants_by_ωB97M-V_L_per_mol_s": "so high that the reactants' meeting would limit it"}, {"celsius": 80, "barrier_by_ωB97M-V_kJ_per_mol": 24.7, "log10_of_the_rate_per_second_with_1_mol_per_L_of_etchant": {"ωB97M-V": 9.2, "PBE0-D3(BJ)": 8.3, "r²SCAN-D4": 9.0, "LC-ωPBE-D3(BJ)": 5.8, "CCSD(T)": 8.7, "ωB97M-V in C-PCM": 9.6}}], "net_reaction": {"about": "That bond's reaction with the neutral reagent, between separate molecules in the continuum with no explicit water, each at 1 mol/L but for water, which is pure. The path's own products may differ from these, as by taking up water. Against eight measured equilibria, ωB97M-V's net reactions are 28 kJ/mol (109%) too favourable for the four in which HF replaces a borate's OH, and 6 (47%) off on average for the rest.", "smiles": "OO + O[Si](O)([SiH3])[SiH3] >> O + O[Si](O)([SiH3])O[SiH3]", "free_energy_at_25_C_kJ_per_mol": {"ωB97M-V": -546.1, "PBE0-D3(BJ)": -519.1, "r²SCAN-D4": -534.9, "LC-ωPBE-D3(BJ)": -534.3, "CCSD(T)": -556.0, "ωB97M-V in C-PCM": -548.6}, "energy_without_thermal_terms_by_ωB97M-V_kJ_per_mol": -561.4}, "other_saddles_or_held_points": {"about": "These are the structures' own B3LYP-D4 energies, with no thermal terms, above the reactants' complex. None is on the paths above.", "list": [{"between": ["the reactants' complex", "an intermediate with the bond whole"], "is_a_saddle": true, "energy_kJ_per_mol": 43.1, "changing_bonds_ang": ["Si–O 2.42"]}, {"between": ["intermediate 1", "an intermediate with the bond whole"], "is_a_saddle": true, "energy_kJ_per_mol": 51.5, "changing_bonds_ang": ["Si–O 2.96", "Si–O 2.23"]}, {"between": ["the products' complex", "an intermediate with the bond whole"], "is_a_saddle": true, "energy_kJ_per_mol": 65.8, "changing_bonds_ang": ["Si–Si 2.44", "Si–O 2.47", "Si–O 1.79", "O–O 1.62"]}]}, "starts_in_the_search": 8950, "series": ["Si–SiH₃, with OH or SiH₃ on the centre, in which what changes is the number of SiH₃ groups on the centre", "Si(SiH₃)–SiH₃, with H or OH on the centre, in which what changes is the number of OH groups on the centre", "Si(SiH₃)–SiH₃, with OH or F on the centre, in which what changes is the number of F groups on the centre", "M(OH)₂ with two M′H₃ groups, one of which leaves, in which what changes is the elements M and M′", "Si(SiH₃)(OH)₂–SiH₃ with each etchant"], "structures_ang": {"the separate cluster": ["O -1.272 -1.494 0.429", "Si -0.250 -0.180 0.429", "O -0.117 0.490 1.946", "Si -1.259 1.321 -1.077", "Si 1.951 -0.820 -0.104", "H -1.014 -2.288 0.924", "H -0.899 0.903 2.347", "H -2.605 1.724 -0.587", "H -0.422 2.542 -1.217", "H -1.409 0.693 -2.417", "H 2.867 0.349 -0.034", "H 1.998 -1.378 -1.482", "H 2.433 -1.861 0.844"], "the reactants' complex": ["O -0.133 0.791 1.934", "Si -0.532 1.054 0.323", "O -1.199 -0.252 -0.337", "Si -1.981 2.923 0.368", "Si 1.475 1.644 -0.798", "O 0.085 -1.994 1.954", "O -1.147 -2.290 1.257", "O 0.342 -1.583 -1.987", "O 1.831 -2.620 0.029", "H 0.072 -0.157 2.110", "H -1.234 -1.493 0.620", "H -3.270 2.612 1.052", "H -2.314 3.373 -1.015", "H -1.379 4.092 1.071", "H 2.070 2.896 -0.242", "H 2.514 0.581 -0.671", "H 1.267 1.882 -2.256", "H 0.784 -2.269 1.290", "H -0.201 -2.241 -2.445", "H -0.299 -1.068 -1.399", "H 1.320 -2.305 -0.765", "H 1.929 -3.576 -0.093"], "saddle 1": ["O 2.136 0.897 2.335", "Si 0.894 0.404 1.271", "O 0.061 -0.489 2.408", "Si -0.194 2.361 0.570", "Si 2.061 -0.766 -0.404", "O -0.837 -0.407 -0.139", "O -2.015 -0.675 0.682", "O -0.895 -2.763 -1.430", "O -1.817 0.570 -2.424", "H 2.869 1.379 1.924", "H -0.821 -0.753 2.072", "H 0.251 3.596 1.285", "H -1.670 2.272 0.769", "H 0.047 2.606 -0.879", "H 3.510 -0.404 -0.425", "H 1.994 -2.237 -0.171", "H 1.536 -0.500 -1.770", "H -2.468 0.187 0.713", "H -0.318 -3.372 -0.947", "H -0.822 -1.899 -0.937", "H -1.441 0.209 -1.571", "H -2.062 -0.216 -2.933"], "intermediate 1": ["O -1.265 -2.175 -0.042", "Si -0.070 -0.864 0.094", "O -0.944 -0.220 1.418", "Si -0.464 -0.158 -2.141", "Si 1.725 -2.303 0.637", "O 0.992 0.649 0.192", "O 1.555 0.856 1.529", "O -2.078 2.313 1.025", "O 0.244 3.191 -0.330", "H -1.059 -2.837 -0.717", "H -1.614 -0.828 1.763", "H -1.854 0.376 -2.259", "H -0.399 -1.333 -3.061", "H 0.438 0.880 -2.718", "H 1.616 -2.823 2.035", "H 1.709 -3.518 -0.234", "H 3.092 -1.721 0.507", "H 0.754 0.797 2.087", "H -1.724 1.411 1.192", "H -1.354 2.746 0.524", "H 0.149 3.306 -1.288", "H 0.550 2.254 -0.212"], "saddle 2": ["O 1.747 -1.384 -0.515", "Si 0.860 0.087 -0.408", "O -0.332 -0.254 -1.585", "Si 2.680 1.361 -1.253", "Si -0.357 2.146 0.319", "O 0.345 -0.144 1.223", "O 0.672 -1.531 1.903", "O -1.873 -2.509 1.595", "O -2.752 -0.956 -0.494", "H 1.560 -1.935 0.271", "H -0.099 -1.002 -2.158", "H 3.639 1.653 -0.143", "H 3.486 0.700 -2.326", "H 2.276 2.694 -1.793", "H -0.572 3.060 -0.856", "H -1.723 2.003 0.919", "H 0.408 2.991 1.293", "H -0.237 -1.927 1.852", "H -2.234 -1.941 0.867", "H -2.425 -2.309 2.366", "H -3.162 -0.142 -0.164", "H -1.907 -0.661 -0.913"], "the products' complex": ["O 0.641 0.719 -0.322", "Si -0.406 -0.474 -0.202", "O 0.190 -1.926 -0.749", "Si -1.047 -0.809 2.035", "Si 1.545 -2.843 -0.859", "O -1.770 -0.283 -1.132", "O -2.801 2.248 -0.826", "O 3.073 0.343 0.642", "O -0.264 3.162 -0.438", "H -2.215 0.596 -1.036", "H -3.283 2.347 0.009", "H -1.723 0.399 2.593", "H 0.131 -1.081 2.911", "H -1.990 -1.950 2.220", "H 2.071 -3.165 0.492", "H 1.194 -4.103 -1.557", "H 2.602 -2.139 -1.629", "H -1.922 2.685 -0.671", "H 2.153 0.484 0.264", "H 3.591 -0.007 -0.098", "H 0.131 2.228 -0.408", "H 0.097 3.569 -1.239"]}, "run_times": ["search by a learned potential (OrbMol-v2) plus a model of solvation, 4 runs (9 to 22 atoms): 25 to 951 s each on 16 vCPUs (AMD EPYC, Intel Xeon).", "convergence of saddles, with the descents to their ends, by B3LYP-D4 in C-PCM water, in PySCF, 5 runs (22 atoms): 419 to 982 s each on 8 vCPUs (AMD EPYC).", "relaxation of the lowest candidates by B3LYP-D4 in C-PCM water, in PySCF, 3 runs (22 atoms): 331 to 384 s each on 8 vCPUs (AMD EPYC, Intel Xeon).", "vibrations by B3LYP-D4 in C-PCM water, in PySCF, 6 runs (14 to 22 atoms): 86 to 1,001 s each on 16 vCPUs (AMD EPYC, Intel Xeon).", "def2-TZVPD single points in PySCF, in four functionals in SMD water, and in ωB97M-V also in C-PCM and a vacuum, 13 runs (3 to 22 atoms): 18 to 949 s each on 4 vCPUs (AMD EPYC, Intel Xeon).", "relaxation of the lowest candidates by B3LYP-D4 in C-PCM water, in PySCF, 5 runs (3 to 14 atoms): 17 to 145 s each on 4 vCPUs (AMD EPYC).", "vibrations by B3LYP-D4 in C-PCM water, in PySCF, 4 runs (3 to 13 atoms): 7 to 368 s each on 4 vCPUs (AMD EPYC).", "search by a learned potential (OrbMol-v2) plus a model of solvation, 2 runs (3 to 4 atoms): 10 to 60 s each on 4 vCPUs (AMD EPYC)."]}